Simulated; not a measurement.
{"formula": "Y2MgSe4", "space_group": "Fd-3m", "property": "point defect", "of": {"defect": "F on Se's site"}, "method": {"name": "r²SCAN+rVV10 supercell at one k-point, searched from several starting structures in PBEsol, corrected for its size, and set against HSE06's band edges", "program": "VASP 6.6.1, with our DFT code for the band edges and the permittivity, and pydefect 0.10.1 for the correction", "known_error": "Twenty donors' levels were 0.15 eV from measured ones on average, but the seven deeper than 0.1 eV were 0.4 off and the worst 1.4; formation energies were 0.5 eV off for Schottky and Frenkel pairs, nearly all in halides, and a like calculation of neutral oxygen vacancies was 0.8 eV off."}, "notes": ["Charges from +1 to −1 were calculated, in a supercell of 56 atoms whose images lie 11.6 Å apart. There, at one mean-value k-point, away from Γ, VASP relaxed ten defect structures with PBEsol, and then, with r²SCAN+rVV10, the best at each charge that the defect held. A relaxation stops, often at its first step in the second functional, once it is predicted to gain under 4 meV more in the first or 8 meV in the second, and that gain is counted. One that runs out of steps may have up to 50 meV left. The size correction (after Kumagai and Oba) uses a static permittivity of 12.1.", "Only the nearest neighbours are listed, so longer bonds may be left out.", "The remaining notes are on the crystal's structure and ground state.", "The gap in r²SCAN+rVV10 is typically 20 to 30% too narrow, by our tests."], "caution": "Some of these results are doubtful; see the notes after them.", "structure": {"origin_choice": 2, "cell": {"a": 11.588}, "sites": [["Y", "16c", 0, 0, 0], ["Mg", "8b", 0.375, 0.375, 0.375], ["Se", "32e", 0.2459, 0.2459, 0.2459]], "relaxed_in": "r²SCAN+rVV10", "starting_structure": "a calculated one from the Materials Project"}, "values": {"host_band_gap_eV": 2.17, "stable_charges": [1, 0], "transition_levels": [{"charges": "+1/0", "above_valence_band_eV": 2.13, "below_conduction_band_eV": 0.04, "kind": "shallow donor"}], "formation_energy_with_fermi_level_at_valence_band_top_eV": {"+1": -0.75, "0": 1.38}, "formation_energy_with_fermi_level_in_mid_gap_eV": 0.33, "growth_for_these_energies": {"favours_the_defect": "most", "chemical_potentials_from_elements_at_0_K_eV": {"F": -5.5, "Se": -2.32}, "in_equilibrium_with": ["the phases into which the crystal would decompose, in its place", "solid MgSe from the Materials Project", "solid Y₂Se₃ from the Materials Project", "solid MgF₂ from the Materials Project", "solid Y₃Se₄ (structure by analogy)"]}}, "ground_state": {"method": "r²SCAN+rVV10", "program": "our DFT code", "energy_above_hull_meV_per_atom": 7, "magnetic_order": "none"}, "notes_on_the_results": {"notes": ["Aligned by the mean electrostatic potential, HSE06's valence-band top lies 0.29 eV below r²SCAN+rVV10's, and its conduction-band bottom 0.11 eV above r²SCAN+rVV10's, whose gap is 1.77 eV with the supercell's settings. Unless it is said below, a deep level stays put while those edges move, so its depth changes by that edge's shift.", "The level (+1/0) is shallow: no deeper state of its electron was found by a search that began in PBEsol, and a hydrogen-like model with a calculated band mass of 0.39 free-electron masses binds it by roughly 0.036 eV.", "At a charge of +1, it has 3 Y at 2.38 Å, where Se had 1 Mg at 2.59 Å and 3 Y at 2.85 Å (of which 1 Mg is now 5.20 Å away), and lies 0.9 Å off the site, and one Mg atom has moved 1.7 Å away from the defect's site.", "These energies put the crystal 7 meV per atom above its competing phases of other formulas, which is within the functional's error, so it is taken as level with them, which narrows the chemical potentials' range or fixes them.", "At a charge of −1 the extra electrons spread widely from each of the search's usual starting structures that settled in PBEsol, whose conduction band lies too low. So four distorted starting structures were relaxed again at a k-point where that band lies 0.68 eV higher. None gave a settled structure with those electrons localised in the gap. A DX centre isn't ruled out.", "F₂ is taken as no richer than at 1000 K and 1 bar, and all else is at 0 K. With the Fermi level less than 0.75 eV above the valence-band top its energy is below zero, so it would form until it had pushed the Fermi level back."]}, "run_times": {"this_property": ["Our DFT code, r²SCAN single point, 2 runs (14 atoms): 11 s (3×3×3 k-mesh) and 12 s (5×5×5 k-mesh) on 4 vCPUs (AMD EPYC).", "Our DFT code, r²SCAN single point with band energies, 3 runs (14 atoms): from 8 s (3×3×3 k-mesh, bands at 2 k-points) to 14 s (3×3×3 k-mesh, bands at 22 k-points) on 4 vCPUs (AMD EPYC), summing to 35 s.", "Our DFT code, HSE06 single point (14 atoms, 3×3×3 k-mesh): 29 s on 16 vCPUs (AMD EPYC).", "Our DFT code, r²SCAN DFPT Γ-point phonons, permittivity and Born charges with their ground state (14 atoms, 4×4×4 k-mesh, further k-points of its own for the field's response): 64 s on 16 vCPUs (AMD EPYC).", "pydefect, finite-size charge corrections, 9 runs: 2 s each on 4 vCPUs (AMD EPYC), summing to 18 s.", "Its runs, timed or not, include those on the perfect crystal, and any on an element, but not those behind its hull of competing phases."]}}